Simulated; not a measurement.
{"formula": "Rh", "space_group": "Fm-3m", "property": "the elastic constants, and the bulk, shear and Young's moduli", "method": {"name": "small strains, starting from the crystal as relaxed in revPBE+D3", "program": "our DFT code", "run_in": "revPBE+D3", "as_run": ["Our DFT code strained the relaxed crystal, in revPBE+D3."], "in_general": "The cell is strained slightly along each independent direction, its atoms are relaxed, and the elastic constants are read from the stresses, in the ground state's own method and magnetic order. The moduli are Hill's means for a dense polycrystal at 0 K. They say how a perfect crystal gives at first, and nothing of when it yields or breaks. Our DFT code, VASP or ABINIT gives the forces and stresses, and our own scripts fit the constants to them. Outside our DFT code they also relax the atoms, and they correct VASP's stress for its cutoff."}, "notes": ["Our DFT code strained the relaxed crystal, in revPBE+D3."], "values": {"bulk_modulus_in_GPa": 292, "shear_modulus_in_GPa": 178, "Young's_modulus_in_GPa": 443}, "structure": {"cell": {"a": 3.776}, "sites": [["Rh", "4a", 0, 0, 0]], "relaxed_in": "revPBE+D3", "starting_structure": "a measured one from the Crystallography Open Database"}, "notes_on_the_results": {"notes": ["Elastic constants in GPa (atoms relaxed under strains of about 2%): C₁₁ = 467, C₁₂ = 205, C₄₄ = 218.", "A polycrystal, by Hill's mean: bulk modulus 292 GPa, shear modulus 178 GPa, Young's modulus 443 GPa, Poisson's ratio 0.25."]}, "run_times": {"this_calculation": ["Our DFT code, revPBE+D3 relaxation in a fixed cell for the elastic constants, 2 runs (1 atom, 30×30×30 k-mesh, 1 step): 8 s each on 4 vCPUs (AMD EPYC)."]}}